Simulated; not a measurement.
{"formula": "PrScO3", "space_group": "Pnma", "property": "the band gap in LAK, TASK, mTASK or HLE17, semilocal stand-ins for a hybrid", "method": {"name": "a meta-GGA made for gaps, starting from the crystal as relaxed in r²SCAN", "program": "VASP 6.6.1", "settings": {"functional": "LAK"}, "run_in": "LAK", "in_general": "Each meta-GGA is self-consistent on the ground state's structure and magnetic order, without spin–orbit coupling. In our tests against measured gaps, mean errors for s–p semiconductors and wide-gap insulators were: TASK +0.1 and −0.5 eV, mTASK +0.4 and +0.5, LAK −0.2 and −2.4, HLE17 −0.3 and −1.7, and r²SCAN −0.6 and −2.5. All were low for oxides with empty d shells, and TASK averaged −0.7 in oxides and fluorides. VASP gives the levels, and our own scripts find the band edges. Any check in GPAW calls Libxc through a wrapper of our own for LAK and HLE17, and makes some of its PAW files afresh.", "caveats": ["Our PAW files hold the 4f electrons of Pr in the core, as those of a trivalent ion, so its 4f moments and levels are left out unless a method treats that shell by name."]}, "structure": {"cell": {"a": 5.812, "b": 8.054, "c": 5.618}, "sites": [["Pr", "4c", 0.0536, 0.25, 0.4855], ["Sc", "4a", 0, 0, 0], ["O", "4c", 0.4638, 0.25, 0.603], ["O", "8d", 0.2023, 0.5548, 0.7017]], "relaxed_in": "r²SCAN", "starting_structure": "a measured one from the Crystallography Open Database"}, "values": {"band_gap_in_LAK_in_eV": 5.05, "excess_of_the_least_direct_gap_over_the_band_gap_in_LAK_in_eV": 0}, "notes_on_the_results": {"notes": ["Band gap in LAK, by VASP, on the structure that r²SCAN gave: 5.05 eV, direct, at Γ.", "Band gap in r²SCAN itself, by our DFT code in the ground state: 4.88 eV, direct, at Γ."]}, "run_times": {"this_calculation": ["VASP, LAK ground state and band-edge search (20 atoms, 36 k-points): 20 min on 16 vCPUs (Intel Xeon)."]}}